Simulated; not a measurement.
{"formula": "Sc3Zn8", "space_group": "Immm", "property": "relaxed structure and formation energy", "method": {"name": "r²SCAN", "program": "dft", "known_error": "On alloys and other crystals with few anions or none in our tests, it missed measured formation enthalpies by 0.05 eV per atom and volumes by 1.5% on average. Its competing phases and elements may have used any of our builds. Put on one zero, their energies agreed within 0.13 meV per atom in nine of ten, but about one magnetic run in fifty ended in another state."}, "notes": ["A learned potential took the relaxation's first steps, and DFT finished it. No distortion of lower symmetry was looked for, except any that an order of spins or orbitals brings, so the crystal may be unstable against one.", "The hull is built from a list of measured and predicted phases of these elements, in the same method. Most of those were relaxed by a learned potential and then loosely by DFT, which in a few left the potential's cell as it was.", "In our tests the cohesive energies of 22 transition metals missed by 0.4 eV per atom on average, and a compound carries its elements' errors in proportion.", "The states at the Fermi level are averaged over about 0.1 eV.", "A label such as Sc1 counts that element's sites, in the structure's order.", "The formation energy is relative to hcp Sc (ferromagnetic in r²SCAN, unlike the real metal; the moments lower that metal by about 40 meV per Sc atom) and hcp Zn.", "Our list of phases has no other structure of this formula, so none was compared."], "structure": {"cell": {"a": 3.2, "b": 4.284, "c": 26.579}, "sites": [["Sc", "2a", 0, 0, 0], ["Sc", "4j", 0.5, 0, 0.3584], ["Zn", "4i", 0, 0, 0.2625], ["Zn", "4i", 0, 0, 0.453], ["Zn", "4j", 0.5, 0, 0.0929], ["Zn", "4j", 0.5, 0, 0.1852]], "relaxed_in": "r²SCAN", "before_relaxation": {"source": "a calculated one from the Alexandria database", "space_group": "Immm", "cell": {"a": 3.181, "b": 4.368, "c": 26.997}, "sites": [["Sc", "2a", 0, 0, 0], ["Sc", "4j", 0.5, 0, 0.3589], ["Zn", "4i", 0, 0, 0.264], ["Zn", "4i", 0, 0, 0.4532], ["Zn", "4j", 0.5, 0, 0.0924], ["Zn", "4j", 0.5, 0, 0.1847]]}}, "values": {"formation_energy_eV_per_atom": -0.353, "energy_above_hull_meV_per_atom": 20, "cohesive_energy_eV_per_atom": 2.52, "band_gap_eV": 0.0, "states_at_fermi_level_per_eV_per_atom": 0.48, "unenhanced_sommerfeld_coefficient_mJ_per_K2_per_mol_of_atoms": 1.12, "density_g_per_cm3": 6.0, "volume_Å3_per_atom": 16.56, "magnetic_order": "none", "dimensions_of_bonding": 3, "is_polar": false, "nearest_neighbours_Å": {"Zn–Zn": 2.45, "Sc–Zn": 2.91}, "neighbours": {"Sc1": "12 Zn (4 at 2.94 and 8 at 2.95 Å) and 2 Sc at 3.20 Å", "Sc2": "12 Zn at 2.91 to 3.01 Å and 2 Sc at 3.20 Å", "Zn1": "10 Zn (8 at 2.55 to 2.76 and 2 at 3.20 Å) and 2 Sc at 3.01 Å [distorted anticuboctahedron]", "Zn2": "5 Zn (2 at 2.47, 1 at 2.50 and 2 at 3.20 Å) and 6 Sc (4 at 2.95 and 2 at 2.98 Å)", "Zn3": "3 Zn (1 at 2.45 and 2 at 2.47 Å) and 6 Sc (2 at 2.94 and 4 at 2.97 Å)", "Zn4": "5 Zn (1 at 2.45, 2 at 2.55 and 2 at 2.60 Å) and 4 Sc at 2.91 Å"}, "lowest_mixture_of_other_formulas": [{"formula": "ScZn3", "space_group": "Pnma", "share_of_atoms": 0.727, "formation_energy_eV_per_atom": -0.359, "structure_is_by_analogy": true}, {"formula": "ScZn2", "space_group": "P6/mmm", "share_of_atoms": 0.273, "formation_energy_eV_per_atom": -0.407, "structure_is_by_analogy": true}], "energy_above_that_mixture_meV_per_atom": 20}, "notes_on_the_results": {"notes": ["The relaxed crystal is itself among the listed phases, one from Alexandria.", "No lower state came from starting with parallel or opposed spins."]}, "run_times": {"relaxation_and_ground_state": ["The learned potential PET-MAD, first guess at the structure, which DFT may not use (11 atoms): 15 s on 4 vCPUs (AMD EPYC).", "r²SCAN single point, 10 runs (11 atoms): from 11 s (49 k-points, spin-polarised) to 42 s (192 k-points, spin-polarised, light settings) on 4 vCPUs (AMD EPYC), summing to 3.7 min.", "r²SCAN single point, 3 runs (22 atoms, spin-polarised, light settings): from 18 s (162 k-points) to 28 s (150 k-points) on 16 vCPUs (AMD EPYC), summing to 66 s.", "r²SCAN relaxation (11 atoms, 240 k-points, 4 steps): 9 s on 16 vCPUs (AMD EPYC).", "r²SCAN single point with band energies (11 atoms, 288 k-points, bands at 206 k-points): 16 s on 16 vCPUs (AMD EPYC).", "Together these used 40 vCPU-minutes."]}}